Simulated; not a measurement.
{"formula": "Sc2Zr2O7", "space_group": "C2/m", "property": "dielectric response", "method": {"name": "r²SCAN perturbation theory, at 0 K", "program": "dft"}, "notes": ["The indices and the reflectance, at normal incidence, hold well below the gap and above the vibrations, and the polarisability is by Clausius and Mossotti's relation. A single permittivity is a mean over directions, and the single index and the reflectance follow from the mean electronic permittivity. The principal indices are listed lowest first, and the birefringence is their spread.", "Tensors have x along a and y in the plane of a and b, and a Born tensor is that of the atom at its site's listed position, with a row for each direction of the field. An element's sites are numbered in the structure's order.", "The listed frequencies are harmonic, at Γ and transverse, with each degenerate set given once. Stability away from Γ wasn't calculated.", "The remaining notes are on the crystal's structure and ground state.", "The gap in r²SCAN is typically 20 to 30% too narrow, by our tests."], "caution": "Some of these results are doubtful; see the notes after them.", "structure": {"cell": {"a": 6.707, "b": 8.922, "c": 5.479, "beta": 100.57}, "sites": [["Sc", "4g", 0, 0.3113, 0], ["Zr", "4i", 0.2578, 0, 0.3969], ["O", "2c", 0, 0, 0.5], ["O", "4i", 0.4442, 0, 0.7438], ["O", "8j", 0.2284, 0.1846, 0.1953]], "relaxed_in": "r²SCAN", "starting_structure": "a calculated one from the Alexandria database"}, "values": {"static_permittivity": null, "electronic_permittivity": 3.86, "ionic_permittivity": null, "refractive_index": 1.96, "principal_refractive_indices": [1.943, 1.949, 1.998], "birefringence": 0.055, "reflectance_below_the_gap": 0.106, "electronic_polarisability_Å3_per_formula_unit": 18.8, "static_permittivity_tensor": null, "electronic_permittivity_tensor": [[3.99, 0, -0.02], [0, 3.8, 0], [-0.02, 0, 3.78]], "born_charges_e": [{"site": "Sc", "mean": 3.81, "tensor": [[4.02, 0, 0.15], [0, 3.76, 0], [0.31, 0, 3.64]]}, {"site": "Zr", "mean": 4.76, "tensor": [[5.36, 0, -0.36], [0, 4.39, 0], [-0.54, 0, 4.53]]}, {"site": "O1", "mean": -2.62, "tensor": [[-5.23, 0, 1.29], [0, -1.05, 0], [1.68, 0, -1.57]]}, {"site": "O2", "mean": -2.52, "tensor": [[-2.32, 0, -0.51], [0, -2.07, 0], [-0.42, 0, -3.16]]}, {"site": "O3", "mean": -2.37, "tensor": [[-2.23, 0.39, 0.04], [0.48, -2.78, 1.35], [-0.09, 1.28, -2.11]]}], "infrared_active_frequencies_cm-1": [33, 57, 164, 199, 218, 280, 281, 318, 369, 398, 465, 488, 631, 637, 895], "permittivity_that_each_adds": null, "other_optical_frequencies_cm-1": [33, 162, 192, 212, 270, 287, 298, 329, 378, 381, 419, 446, 583, 675, 781], "highest_polar_longitudinal_frequency_cm-1": 988}, "ground_state": {"method": "r²SCAN", "program": "dft", "energy_above_hull_meV_per_atom": 178, "magnetic_order": "none"}, "notes_on_the_results": {"notes": ["The static permittivity is too unsure to count as a result. It rests on a polar vibration so soft, at 33 cm⁻¹, that a small error in the forces would change it by more than a fifth. As calculated, the static permittivity would be 26.4 along b, and from 14.0 to 30.2 in the plane of a and c, with a mean of 23.6. The polar vibrations' mean frequency, weighted by what each adds and taken over inverse squares, is only roughly 53 cm⁻¹.", "The lowest optical vibration's kinetic energy is 96% O, and the highest one's 97% O.", "The structure's symmetry forbids piezoelectricity."], "on_the_method": {"known_error": "In our tests against measurements, in r²SCAN, electronic permittivities under 5, in transition metals' compounds, were typically 10% off (4 crystals)."}}, "run_times": {"this_property": ["r²SCAN DFPT Γ-point phonons, permittivity and Born charges with their ground state (11 atoms, 64 k-points, further k-points of its own for the field's response): 18 s on 16 vCPUs (AMD EPYC)."]}}